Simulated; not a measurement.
{"material": "amorphous Si₇₁Al₂₃B₆ oxide", "nominal_atomic_percent": {"Al": 8.06, "B": 2.1, "O": 64.97, "Si": 24.87}, "how_its_cells_were_made": "The learned potential PET-MAD-S 1.6 cooled 6 melts of about 100 atoms (starting temperature 4200 to 4500 K) at 120 K/ps, with its pressure corrected to DFT's, to 45% of their starting temperature, and then to 300 K in a few ps. VASP, in r²SCAN+rVV10 without spin, then relaxed each glass's atoms and volume at 0 K. Springs kept the hot anions from pairing. So fast a quench leaves more disorder than a real glass has, and the composition may really crystallise or unmix.", "cells": 6, "density": {"method": "The volume that VASP's r²SCAN+rVV10 gave after the learned potential's quench.", "known_error": "It was 4% from the measured density (root mean square) in 45 oxide glasses and dense films.", "g_per_cm3": 2.31}, "thermal_conductivity": {"method": "Calculated by the harmonic theory of Allen and Feldman, in r²SCAN+rVV10 without spin, by our plane-wave PAW DFT code. That relaxed each cell's atoms again at its volume, to 0.003 eV/Å, and found its force constants by perturbation theory, at 500 eV and Γ. They were interpolated to 4×4×4 wavevectors, with the long-ranged forces of the Born charges. A mode's diffusivity sums its couplings to the others by the heat flux, and we gave that sum's delta function a Gaussian's standard deviation of 1.5 to 1.6 meV, which is four spacings of the lower half of the modes. The modes have Bose–Einstein statistics, and the structure is frozen at every temperature. Anharmonicity, the long free paths of sound waves, any electrons' heat and a film's interfaces are left out.", "known_error": "It usually reads low, and it failed its check on films. For about 55 bulk oxide glasses at room temperature, it gave a median 0.8 of the measured value, and 0.65 to 1.1 for eight in ten. About a quarter of those were measured as diffusivities, which we multiplied by our own heat capacities. For 19 oxide and nitride films the median was 0.8 too, but that range was 0.5 to 1.6, and it predicted the changes between one laboratory's films no better than assuming none. In–Zn and In–Ga–Zn oxides read 0.45 to 0.75, and no oxide of Hf or Zr could be checked. Other temperatures are nearly unchecked, and the cold values can be much lower still, as Si₃N₄'s was at 100 K.", "numerical_tests": "In tests on three to fourteen oxide cells each, other k-points, a higher cutoff or HSE06 moved the value at 300 K by under 2%. Twice the atoms moved Al₂O₃'s by 2%, and SiO₂'s by −1 ± 8%. VASP's force constants, with our own sum, agreed within 3% in two cells.", "at_300_k_w_per_m_k": 0.913, "its_standard_error_over_the_cells": 0.02, "by_cell_at_300_k_w_per_m_k": {"1": 0.956, "2": 0.911, "3": 0.83, "4": 0.945, "5": 0.942, "6": 0.894}, "thermal_diffusivity_at_300_k_mm2_per_s": 0.524, "by_temperature_w_per_m_k": {"100 K": 0.448, "150 K": 0.627, "200 K": 0.753, "250 K": 0.844, "300 K": 0.913, "400 K": 1.01, "500 K": 1.07, "600 K": 1.1}}, "minimum_thermal_conductivity": {"method": "Cahill and Pohl's formula, for comparison, with the speeds of sound from Voigt's averages of VASP's r²SCAN+rVV10 elastic constants. For those a learned potential proposed how the ions follow a strain.", "known_error": "For about 75 oxides and nitrides, the value at 300 K was a median 1.0 times the measured one, and 0.7 to 1.6 for eight in ten. Such cells' Young's moduli average about a fifth under the measured ones, so the speeds are probably a tenth low.", "longitudinal_and_transverse_speeds_km_per_s": [5.94, 3.59], "at_300_k_w_per_m_k": 1.1, "at_high_temperature_w_per_m_k": 1.2}, "thermodynamics": {"method": "Our harmonic sums over the same r²SCAN+rVV10 modes of our DFT code, at constant volume.", "known_error": "They weren't checked against measurements. They leave out anharmonicity, expansion, the glass transition and the configurational entropy.", "heat_capacity_j_per_g_k": {"100 K": 0.265, "150 K": 0.419, "200 K": 0.55, "250 K": 0.661, "300 K": 0.753, "400 K": 0.894, "500 K": 0.989, "600 K": 1.05}, "vibrational_entropy_at_300_k_j_per_k_and_mole_of_atoms": 14.1, "zero_point_energy_mev_per_atom": 103.0}, "vibrations": {"method": "Our sums over the same harmonic r²SCAN+rVV10 modes and Allen–Feldman diffusivities of our DFT code, with the cells pooled. A participation ratio is 1 where all atoms share a mode's energy equally.", "known_error": "They weren't checked against measurements. In four cells of various glasses, VASP's wavenumbers agreed within about 5 cm⁻¹ (root mean square). So small a cell describes the lowest band poorly, and overstates a localised mode's participation ratio.", "columns": ["per cent of the modes", "their mean diffusivity in mm²/s", "per cent of the conductivity at 300 K", "their mean participation ratio at Γ", "per cent of the infrared intensity at Γ, by the Born charges of every cell"], "by_wavenumber_per_cm": {"0 to 100": [5.8, 0.95, 17.3, 0.47, 0.1], "100 to 200": [11.5, 0.784, 27.6, 0.5, 0.4], "200 to 300": [12.2, 0.596, 20.6, 0.48, 1.6], "300 to 400": [13.1, 0.45, 15.0, 0.48, 4.7], "400 to 500": [11.3, 0.318, 7.9, 0.45, 9.8], "500 to 600": [6.3, 0.305, 3.5, 0.38, 4.4], "600 to 700": [6.2, 0.351, 3.3, 0.32, 4.5], "700 to 800": [7.3, 0.27, 2.4, 0.29, 6.2], "800 to 900": [5.7, 0.14, 0.8, 0.2, 8.5], "900 to 1000": [3.3, 0.063, 0.1, 0.08, 8.3], "1000 to 1100": [7.1, 0.162, 0.6, 0.16, 28.3], "1100 to 1200": [6.9, 0.258, 0.7, 0.19, 15.8], "1200 to 1300": [2.3, 0.218, 0.2, 0.11, 3.4], "1300 to 1400": [0.5, 0.09, 0.0, 0.03, 2.2], "1400 to 1500": [0.4, 0.069, 0.0, 0.02, 1.4], "1500 to 1600": [0.1, 0.025, 0.0, 0.02, 0.4]}}, "dielectric_response": {"method": "Perturbation theory in r²SCAN+rVV10 by our DFT code, on a shifted 2×2×2 mesh, with the ions' part from the harmonic modes at Γ. One soft mode can dominate that part in a cell, so these are medians over every cell.", "known_error": "These weren't themselves checked against measurements. In 356 oxide cells both constants were a median 2% above those of a method in VASP, whose static constant erred by about 25% against measured oxides. That one was 1.6 to 1.8 times too high for five of nine films with much La or Zr, and only 0.4 to 0.6 of the four highest measured constants, those of Nb₂O₅, SrTa₂O₆, LaLuO₃ and a bismuth borate.", "electronic_dielectric_constant": 2.24, "static_dielectric_constant": 4.46, "mean_born_charges_e": {"Al": 2.65, "B": 2.2, "O": -1.63, "Si": 3.2}}, "run_times": ["r²SCAN+rVV10 relaxation, perturbation theory with a field and Allen–Feldman sums in our DFT code, 6 runs (97 to 100 atoms): 366 to 513 s each on 16 vCPUs (AMD EPYC)."]}